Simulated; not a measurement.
{"title": "A matched pair for the selective deposition of Ru: Ru(tmm)(CO)₃, with Hacac as the inhibitor, on TiN(100) and on Si₃N₄", "precursor": "Ru(tmm)(CO)₃ [tricarbonyl(trimethylenemethane)ruthenium]", "inhibitor": "Hacac [acetylacetone (enol)]", "co-reactant": "H₂ [hydrogen]", "series": ["Selective deposition: each precursor, after Hacac [acetylacetone (enol)], on two surfaces. The first is bare TiN(100), and the second is amorphous Si₃N₄ with 4.3 NH₂ and 4.3 NH per nm²", "Selective deposition: Ru(tmm)(CO)₃ [tricarbonyl(trimethylenemethane)ruthenium], after each inhibitor, on two surfaces. The first is bare TiN(100), and the second is amorphous Si₃N₄ with 4.3 NH₂ and 4.3 NH per nm²"], "method": "Plane-wave PAW DFT, on periodic slabs. Learned potentials quenched any glass and proposed the poses and paths, and r²SCAN+rVV10 refined the lowest, so it gives the structures, bond lengths and charges. The other functionals' energies are single points on those structures, with hybrids only where the slab has a gap. A lower pose or path may exist, and only a few sorts of first reaction were searched. On a layer those were up to three sorts at what is left of the surface, and one attack on the inhibitor.", "known_errors": "Such calculations failed our test of whether they predict a measured selectivity. A kinetic rule, which we fixed beforehand, turned their energies into a call of growth on one surface, on the other, or with no selectivity. It was right for 22 of 50 published cases (44%), where always saying “no selectivity” is right for 25. Of the 25 selective cases it got 6 and had 3 backwards, and it called 9 of the other 25 selective. Where all the functionals agreed it was right for 19 of 38. On 24 further cases it got 11, as does that same guess. This tests the slabs, the energies and that rule together, and says nothing of any one energy's accuracy. The simpler comparisons of rates that are given here weren't tested themselves, and neither they nor the methods' agreement should be read as a forecast of whether or where a film grows. Each surface is one small, ideal patch, which is taken to stay as it is. A rate is that of the most reactive site that was found, however scarce, so a face with few such sites can seem as reactive as one with many. Steps, grain boundaries, dirt, later reactions, the precursor's decomposition in the gas and the growth of nuclei are left out, so a ratio of first steps' rates isn't a film's selectivity. This method's transition states missed our check against measurements: r²SCAN+rVV10 put 18 of 19, mostly of small molecules on silicon and metals, lower against the gas than experiments do, and was off by 0.38 eV on average (76% of their mean size, or 3.7 decades in a rate at 250 °C), and rev-vdW-DF2 by 0.30 eV (59%). A second check judged r²SCAN+rVV10's mean errors by pass marks that we fixed beforehand. Its measurements are mostly of small molecules, and its desorptions mostly of weakly bound ones, near 200 K. The 55 free-energy barriers to desorption from metals were 22% off, mostly too high, which passes, but is no better than guessing one value for all (rev-vdW-DF2 was 30% off, mostly too low, and misses). Without Au and Ag r²SCAN+rVV10's error is 32%, which would miss. The 31 on bare oxides and graphite were 18% off, which passes (rev-vdW-DF2 was 29% off, and misses). The 20 prefactors of desorption were 1.5 decades off, mostly too high, which only just passes, but is no better than guessing one value for all. The 16 free-energy barriers to a first reaction on metals were 26% off, mostly too low, which misses (rev-vdW-DF2 was 26% off, mostly too low, and misses). The 14 free-energy barriers to a layer's decomposition on metals were 51% off, mostly too high, which misses, and is no better than guessing one value for all (rev-vdW-DF2 was 50% off, and misses). The worst was four times too high, in a perfect layer that left its fragments no free site, and 3 more layers gave no value. The 10 chances that a precursor reacts at a collision were 4.2 decades off, too high in 8, which misses, and is no better than guessing one value for all (rev-vdW-DF2 was 4.0 decades off, too high in 8, and misses). About half of those references are our estimates from the dose that saturates a face, whereas the calculation is for its best site. The 12 chances that H₂ or CH₄ reacts at a collision with a metal were 1.6 decades off, too high in 12, which passes (rev-vdW-DF2 was 1.0 decades off, too high in 10, and passes). The 43 full layers' densities were 27% off, which misses. On metals the outcome was right for 42 of 43 molecules that react on heating, and 18 of 27 that leave whole, which misses. Another 5 of its slowest cases hadn't ended. No rate was checked for a precursor of Mo, Ru or Hf, on a native oxide, or for any precursor on a layer. The Si₃N₄ slab isn't in its lowest form. The values here count from the slab as it was prepared, unless they say otherwise.", "definitions": "Energies are electronic ones, in eV, with no zero-point term. A binding energy, a top and a reaction energy count from the surface and the molecule apart, and are negative where they lie lower. A reaction's top is its highest saddle, or what stands in for one, and its products may lie higher still. Its barrier is that top above the whole molecule's bound state, as it's given. No barrier was searched between that state and the gas or a path's start, so the desorption barrier is taken as the binding's size. A reaction's values are those of the site where its path was followed, and its product may lie lower at another. A table of the fastest reaction's rates takes each method's own fastest at each temperature. But on a layer each reaction's way in from the gas was followed too, and gives the top where it's the harder step. A layer's loss counts from the intact layer, with any co-reactant apart. It's that of one of the better-held molecules, so a weaker one may go sooner, and the last ones later. A method that has no value for it is given r²SCAN+rVV10's in the fates. Those and the uptakes are a freshly dosed layer's, before any co-reactant. A star marks what is bound to the surface, and ·H a molecule or ligand that has taken up a hydrogen.", "rates": {"about": "Rates are by transition-state theory, from each named method's energies on r²SCAN+rVV10's structures, with a value for each temperature. The spread is the range of the methods' logarithms. rev-vdW-DF2 and optB88-vdW are close kin, so their agreement shows little. Gases are ideal, with their translation, rigid rotation, symmetry number and spin. Calculated vibrations are r²SCAN+rVV10's harmonic ones, of the whole molecule and of the surface's light atoms that it engages. A small imaginary one counts as real, and any under 50 cm⁻¹ is raised to that. Estimated vibrations come from a rule of ours, which turns a gas's rigid motions into soft vibrations and is fitted to calculated ones, so their prefactors are only typical ones. On 919 calculated states, most of them outside that fit, it misses the free energy's thermal part by 12% on average (about 13-fold in a rate at 280 °C), and by far more with bulky ligands, so it's shifted to match a like calculated state where there is one. For a bulky precursor that is bonded or reacting on an insulator's layer, that shift instead comes from fits of ours to how tightly its structure is held, made on about 4,000 calculated states. With each face left out in turn, they miss those states' thermal part by 5% on average (about threefold in a rate at 250 °C). They're less sure in the most crowded states, and at a top that is no saddle. On a conductor's layer the same fits are used, and are less sure, since they were made on insulators. They're corrected there by half of their mean miss on the clean face, for that precursor or else for others. Every site is taken to cover 0.2 nm², to match the calculated one, to ignore its neighbours and to trap each molecule that strikes it while it's empty. Desorption follows from that by detailed balance. “At once” marks a constant over kT/h, about 10¹³ s⁻¹, where this theory fails and no spread is given. A reaction's rate is how fast an unreacted site is converted for good, if that were its only reaction. A product can fall back until its by-product leaves, or until a further step uses it up, which is assumed to take a second. Only the time that a site spends unreacted is counted, so a rate can exceed that step's. A layer's group that leaves as a molecule counts as lost only once it's in the gas. An H atom that splits off an arriving molecule on a metal is assumed not to return. The rate includes the wait for a molecule, so it can't exceed the collisions, and methods that all reach that limit may still differ on the barrier. Tunnelling, other conformers and a weakly bound molecule's free gliding are left out, so the spread isn't the whole error. These are single steps on an ideal face, and not rates of growth.", "celsius": [150, 250, 350], "pressures_Pa": {"precursor": 10, "inhibitor": 100, "co-reactant": 100}}, "surfaces": {"TiN(100)": {"is": "bare TiN(100)", "work_function_eV": {"r²SCAN+rVV10": 2.79}}, "Si₃N₄": {"is": "amorphous Si₃N₄ with 4.3 NH₂ and 4.3 NH per nm²", "note": "This is one patch of 1.2 nm² of one glass, whose sites differ from each other and from other patches'. Its top has tetrahedra that share an edge, which may be unusually reactive.", "slab's_band_edges_from_the_vacuum_eV": {"r²SCAN+rVV10": {"highest_filled": -4.53, "lowest_empty": -0.76}, "HSE06-D3(BJ)": {"highest_filled": -5.15, "lowest_empty": -0.75}}}}, "precursor_on_the_clean_surfaces": {"TiN(100)": {"cell": "1.16 nm², 104 atoms before the gas, 3×3 k-points and 540 eV", "whole_molecule": {"held_by": "2 bonds between its C and the face's Ti and 3 bonds between its O and the face's Ti", "shortest_distances_Å": {"its C to the face's Ti": 2.13, "its O to the face's Ti": 2.13}, "its_most_stretched_bond": "C–O, by 8%", "bader_charge_of_the_bound_molecule_e": -1.15, "binding_energy_eV": {"r²SCAN+rVV10": -1.53, "rev-vdW-DF2": -1.04, "optB88-vdW": -1.26, "spread": "0.49 eV (32%)"}, "vibrations": "calculated", "desorption": {"log10_prefactor_per_second_at_250_C": 19.3, "log10_rate_constant_per_second": {"r²SCAN+rVV10": [1.7, 7.4], "rev-vdW-DF2": [7.6, 9.9, 11.4], "optB88-vdW": [5.0, 7.8, 9.6]}}}, "fastest_reaction_by_r²SCAN+rVV10_at_250_C": {"equation": "Ru(tmm)(CO)₃ → Ru(tmm)(CO)₂* + CO*", "doubts": ["Some of these results are doubtful; see the notes after them."], "sort": "scission of its Ru–CO bond", "lengths_at_its_top_Å": {"Ru–C, parting": 2.74}, "bader_charge_of_the_gas's_atoms_at_its_end_e": -1.15, "reaction_energy_eV": {"r²SCAN+rVV10": -1.75, "rev-vdW-DF2": -1.32, "optB88-vdW": -1.57, "spread": "0.43 eV (25%)"}, "vibrations": "calculated", "log10_prefactor_per_second_at_250_C": 13.1, "notes_on_the_results": {"doubts": ["By r²SCAN+rVV10 at 250 °C its product mostly falls back, so its rate rests on the assumed further step, and would be higher if that is quicker, as when its parts move apart on the metal or one of them desorbs.", "Its reaction energy is that of a lower form of the product, to which no way was calculated."]}}, "other_reactions": [{"equation": "Ru(tmm)(CO)₃ → RuC₇H₆O₃*, with new covalent bonds", "r²SCAN+rVV10": {"reaction_energy_eV": -1.32}, "notes_on_the_results": {"doubts": ["At 250 °C its product mostly falls back."]}}, {"equation": "Ru(tmm)(CO)₃ → C₇H₅O₃Ru* + H*, by C–H scission, with the H going to the face's N", "r²SCAN+rVV10": {"reaction_energy_eV": 0.11}, "notes_on_the_results": {"doubts": ["At 250 °C its product mostly falls back."]}}]}, "Si₃N₄": {"cell": "1.16 nm², 105 atoms before the gas, 1×1 k-points and 540 eV", "whole_molecule": {"held_by": "no bond or hydrogen bond, going by distances", "shortest_distances_Å": {"its H to the face's N": 2.42}, "bader_charge_of_the_bound_molecule_e": -0.03, "binding_energy_eV": {"r²SCAN+rVV10": -0.68, "rev-vdW-DF2": -0.58, "optB88-vdW": -0.78, "HSE06-D3(BJ)": -0.76, "ωB97M-V": -0.72, "spread": "0.20 eV (29%)"}, "vibrations": "calculated", "desorption": {"log10_prefactor_per_second_at_250_C": 17.0, "log10_rate_constant_per_second": {"r²SCAN+rVV10": [10.3, 11.6, 12.4], "rev-vdW-DF2": [11.5, 12.6, "at once"], "optB88-vdW": [9.1, 10.6, 11.7], "HSE06-D3(BJ)": [9.3, 10.8, 11.8], "ωB97M-V": [9.8, 11.2, 12.1], "spread": [2.4, 2.0, null]}}}, "fastest_reaction_by_r²SCAN+rVV10_at_250_C": {"equation": "Ru(tmm)(CO)₃ → Ru(tmm)(CO)₂* + CO", "sort": "loss of its CO to the gas", "lengths_at_its_top_Å": {"Ru–C, parting": 2.59, "Ru–N, forming": 2.79}, "reaction_energy_with_the_by_product_in_the_gas_eV": {"r²SCAN+rVV10": 0.4, "rev-vdW-DF2": 0.5, "optB88-vdW": 0.27, "HSE06-D3(BJ)": 0.17, "ωB97M-V": 0.06, "spread": "0.44 eV (110%)"}, "desorption_barrier_of_the_by_product_eV": {"r²SCAN+rVV10": 0.23, "rev-vdW-DF2": 0.2, "optB88-vdW": 0.27, "HSE06-D3(BJ)": 0.23, "ωB97M-V": 0.22, "spread": "0.07 eV (30%)"}, "vibrations": "calculated", "log10_prefactor_per_second_at_250_C": 13.0}, "other_reactions": [{"equation": "N–H* + Ru(tmm)(CO)₃ → N–Ru(CO)₃(tmm·H)*", "doubts": ["Some of these results are doubtful; see the notes after them."], "r²SCAN+rVV10": {"reaction_energy_eV": -0.41}, "notes_on_the_results": {"doubts": ["At 250 °C its product mostly falls back.", "Its saddle is very loose, or another motion's.", "Its reaction energy is that of a lower form of the product, to which no way was calculated."]}}, {"equation": "Ru(tmm)(CO)₃ → RuC₇H₆O₃(NH₂)*, with what it took from the face in brackets", "r²SCAN+rVV10": {"reaction_energy_eV": -0.61}}]}}, "inhibitor_on_the_clean_surfaces": {"TiN(100)": {"cell": "1.16 nm², 104 atoms before the gas, 3×3 k-points and 540 eV", "whole_molecule": {"held_by": "2 bonds between its O and the face's Ti and 1 bond between its C and the face's Ti", "shortest_distances_Å": {"its O to the face's Ti": 1.99, "its C to the face's Ti": 2.27}, "its_most_stretched_bond": "C–O, by 14%", "bader_charge_of_the_bound_molecule_e": -1.17, "binding_energy_eV": {"r²SCAN+rVV10": -2.19, "rev-vdW-DF2": -1.7, "optB88-vdW": -1.95, "spread": "0.49 eV (22%)"}, "vibrations": "calculated", "desorption": {"log10_prefactor_per_second_at_250_C": 19.9, "log10_rate_constant_per_second": {"r²SCAN+rVV10": [-0.6, 2.7], "rev-vdW-DF2": [0.3, 4.1, 6.6], "optB88-vdW": [-2.6, 1.8, 4.7]}}}, "fastest_reaction_by_r²SCAN+rVV10_at_250_C": {"equation": "Hacac → acac* + H*, by O–H scission, with the H going to the face's N", "doubts": ["Some of these results are doubtful; see the notes after them."], "sort": "scission of its O–H bond at the face's N", "lengths_at_its_top_Å": {"O–H, parting": 1.14, "H–N, forming": 1.37}, "bader_charge_of_the_gas's_atoms_at_its_end_e": -0.5, "vibrations": "calculated", "log10_prefactor_per_second_at_250_C": 14.4, "notes_on_the_results": {"doubts": ["By r²SCAN+rVV10 at 250 °C its H could return within a second, so its rate holds only if that H is carried off."]}}, "other_reactions": [{"equation": "Hacac → C₅H₇O₂* + H*, by C–H scission, with the H going to the face's N", "notes_on_the_results": {"doubts": ["At 250 °C its product mostly falls back."]}}]}, "Si₃N₄": {"cell": "1.16 nm², 105 atoms before the gas, 1×1 k-points and 540 eV", "whole_molecule": {"held_by": "2 hydrogen bonds between its O and the face's H", "shortest_distances_Å": {"its O to the face's H": 2.11}, "bader_charge_of_the_bound_molecule_e": 0.0, "binding_energy_eV": {"r²SCAN+rVV10": -0.72, "rev-vdW-DF2": -0.67, "optB88-vdW": -0.85, "HSE06-D3(BJ)": -0.76, "ωB97M-V": -0.76, "spread": "0.18 eV (25%)"}, "vibrations": "calculated", "desorption": {"log10_prefactor_per_second_at_250_C": 17.4, "log10_rate_constant_per_second": {"r²SCAN+rVV10": [10.2, 11.6, 12.5], "rev-vdW-DF2": [10.8, 12.0, 12.9], "optB88-vdW": [8.6, 10.3, 11.4], "HSE06-D3(BJ)": [9.7, 11.2, 12.2], "ωB97M-V": [9.6, 11.1, 12.1], "spread": [2.2, 1.7, 1.5]}}}, "fastest_reaction_by_r²SCAN+rVV10_at_250_C": {"equation": "NH₂* + Hacac → acac* + NH₃ (one of its paths)", "doubts": ["Its top is the highest structure on the lowest way through all that DFT's search calculated, and may be no true saddle.", "Some of these results are doubtful; see the notes after them."], "sort": "condensation of its O–H with the face's N–H group", "lengths_at_its_top_Å": {"O–H, parting": 1.83, "H–N, forming": 1.02, "Si–O, forming": 1.73}, "reaction_energy_with_the_by_product_in_the_gas_eV": {"r²SCAN+rVV10": -0.43, "rev-vdW-DF2": -0.37, "optB88-vdW": -0.56, "HSE06-D3(BJ)": -0.5, "ωB97M-V": -0.58, "spread": "0.21 eV (49%)"}, "vibrations": "calculated", "log10_prefactor_per_second_at_250_C": 11.9, "notes_on_the_results": {"doubts": ["An approximate top stands in for its transition state, so its rate is rough."]}}, "other_reactions": [{"equation": "Hacac → acac* + H*, by O–H scission, opening one of the face's Si–N bonds", "notes_on_the_results": {"doubts": ["At 250 °C its product mostly falls back."]}}, {"equation": "NH₂* + Hacac → acac* + NH₃ (one of its paths)", "r²SCAN+rVV10": {"reaction_energy_with_the_by_product_in_the_gas_eV": -0.04, "the_same_with_the_product_settled_to_a_lower_form_which_the_rates_do_not_use_eV": -0.2}}]}}, "inhibitor_layers": {"TiN(100)": {"form": "a layer of C₅H₇O₂ from Hacac, held by O–Ti bonds (Hacac → C₅H₇O₂* + ½ H₂)", "doubts": ["Some of these results are doubtful; see the notes after them."], "molecules_in_the_cell": 6, "molecules_per_nm2": 3.4, "height_Å": 5.0, "bonds_to_the_face": {"O–Ti": {"for_each_molecule": 2.0, "mean_Å": 1.98}}, "share_of_the_face_hidden_from_above": 0.95, "widest_opening_from_above_Å": 0.7, "widest_opening_with_one_missing_Å": 2.2, "energy_of_adding_the_first_eV": {"r²SCAN+rVV10": -2.22, "rev-vdW-DF2": -1.87, "optB88-vdW": -2.12, "spread": "0.35 eV (16%)"}, "loss_by_H₂": {"equation": "C₅H₇O₂* + H₂ → Hacac + H*", "note": "In r²SCAN+rVV10 its top is crossed far faster than this, and the rate is set by the escape of what leaves.", "reaction_energy_with_the_by_product_adsorbed_eV": {"r²SCAN+rVV10": 0.97, "rev-vdW-DF2": 1.17, "optB88-vdW": 1.17, "spread": "0.20 eV (21%)"}, "reaction_energy_with_the_by_product_in_the_gas_eV": {"r²SCAN+rVV10": 2.23, "rev-vdW-DF2": 1.91, "optB88-vdW": 2.25, "spread": "0.34 eV (15%)"}, "vibrations": "calculated", "log10_rate_per_molecule_per_second": {"r²SCAN+rVV10": [-16.7, -11.6, -8.1], "rev-vdW-DF2": [-12.9, -9.2, -7.2], "optB88-vdW": [-16.9, -11.8, -8.3], "spread": [4.0, 2.6, 1.1]}}, "notes_on_the_results": {"doubts": ["The program warned of the cell with 3 molecules (density in vacuum).", "The program warned of the cell with 4 molecules (density in vacuum).", "The program warned of the cell with 5 molecules (density in vacuum).", "The program warned of the cell with 7 molecules (density in vacuum).", "The program warned of the layer with a hole (density in vacuum)."]}}, "Si₃N₄": {"form": "a layer of C₅H₇O₂ from Hacac, held by O–Si bonds, in place of some of the face's NH₂ (Hacac + NH₂* → C₅H₇O₂* + NH₃)", "molecules_in_the_cell": 4, "molecules_per_nm2": 3.4, "height_Å": 4.0, "bonds_to_the_face": {"O–Si": {"for_each_molecule": 1.0, "mean_Å": 1.68}}, "hydrogen_bonds": {"the face's N–H to its O": {"for_each_molecule": 1.0, "mean_Å": 2.02}}, "share_of_the_face_hidden_from_above": 0.93, "widest_opening_from_above_Å": 1.2, "widest_opening_with_one_missing_Å": 3.9, "face's_protons_left_in_the_cell": {"N–H": 7}, "energy_of_adding_the_first_eV": {"r²SCAN+rVV10": -0.43, "rev-vdW-DF2": -0.37, "optB88-vdW": -0.56, "HSE06-D3(BJ)": -0.5, "ωB97M-V": -0.58, "spread": "0.21 eV (49%)"}, "notes_on_the_results": {"doubts": ["By r²SCAN+rVV10 this form wouldn't be taken up in 100 s at 100 Pa and then stay for a second, between 100 and 300 °C, so the layer may not form."]}}}, "precursor_on_a_full_layer": {"TiN(100)": {"cell": "1.78 nm², with 244 atoms in the slab and its layer, 2×2 k-points and a cutoff of 540 eV", "not_searched": ["The clean face's reaction Ru(tmm)(CO)₃ → C₇H₅O₃Ru* + H*, by C–H scission, with the H going to the face's N wasn't searched here.", "The clean face's reaction Ru(tmm)(CO)₃ → RuC₇H₆O₃*, with new covalent bonds wasn't searched here."], "whole_molecule": {"held_by": "no bond or hydrogen bond, going by distances", "shortest_distances_Å": {"its H to an inhibitor's H": 2.29}, "height_of_its_Ru_above_the_undisturbed_layer's_highest_heavy_atom_Å": 3.6, "bader_charge_of_the_bound_molecule_e": -0.02, "binding_energy_eV": {"r²SCAN+rVV10": -0.46, "rev-vdW-DF2": -0.38, "optB88-vdW": -0.58, "spread": "0.20 eV (43%)"}, "vibrations": "estimated", "desorption": {"log10_rate_constant_per_second": {"r²SCAN+rVV10": ["at once", "at once", "at once"], "rev-vdW-DF2": ["at once", "at once", "at once"], "optB88-vdW": [11.9, 13.0, "at once"]}}}}, "Si₃N₄": "It isn't given here, since this layer isn't shown to stay at any of these temperatures, by any of the methods."}, "precursor_on_a_layer_with_one_molecule_missing": {"TiN(100)": {"cell": "1.78 nm², with 230 atoms in the slab and its layer, 2×2 k-points and a cutoff of 540 eV", "not_searched": ["The clean face's reaction Ru(tmm)(CO)₃ → C₇H₅O₃Ru* + H*, by C–H scission, with the H going to the face's N wasn't searched here.", "The clean face's reaction Ru(tmm)(CO)₃ → RuC₇H₆O₃*, with new covalent bonds wasn't searched here.", "The products of scission of its Ru–CO bond didn't keep their bonds as DFT relaxed them."], "whole_molecule": {"held_by": "no bond or hydrogen bond, going by distances", "shortest_distances_Å": {"its H to an inhibitor's H": 2.23}, "height_of_its_Ru_above_the_undisturbed_layer's_highest_heavy_atom_Å": 3.5, "bader_charge_of_the_bound_molecule_e": -0.01, "binding_energy_eV": {"r²SCAN+rVV10": -0.39, "rev-vdW-DF2": -0.32, "optB88-vdW": -0.5, "spread": "0.18 eV (46%)"}, "vibrations": "estimated", "desorption": {"log10_rate_constant_per_second": {"r²SCAN+rVV10": ["at once", "at once", "at once"], "rev-vdW-DF2": ["at once", "at once", "at once"], "optB88-vdW": [12.9, "at once", "at once"]}}}}, "Si₃N₄": "It isn't given here, since this layer isn't shown to stay at any of these temperatures, by any of the methods."}, "comparison": {"about": "These are calculated steps on ideal slabs, and no forecast of whether or where a film grows, even where the methods agree. A rule that we built on such steps called 22 of 50 published cases of selective deposition rightly (44%), where always saying “no selectivity” gets 25. What follows comes from the same states as the rates above. The precursor's uptake is how often an empty site gains it for at least a second. Where the bound molecule stays that long, every collision is assumed to count, less any that a calculated saddle before that state turns back. Otherwise it's the collisions times the chance of its likeliest reaction that leaves its central atom there. It has a range where a product can fall back or carry that atom off, or where the whole molecule, if it ignored its neighbours, would fill most sites but leaves within a second, as the further step that uses that state up takes a second or no time. Where r²SCAN+rVV10 has a by-product leave within that second, its calculated exit is the further step, and gives no range. By our own criterion the inhibitor stays where a lone molecule takes the layer's form within 100 s at 100 Pa, and then can't return to the gas within a second. A form that loses an H to a metal, or an acidic one to a bare metallic nitride's N or a metal's adsorbed O (whose hop to the metal is assumed), stays instead unless it's over 0.2 eV uphill in free energy, with that H adsorbed or gone as H₂ at 0.1 Pa, and always where we lack the H's energy. The layer is then taken to be complete, unless heat removes one of its molecules, or takes one over the top of a scission on a metal (other than a β hydrogen's), within a second, which may only thin it, and the precursor then has no rate. Nor has it where a form that wouldn't last crosses such a top, or loses one of two fragments other than H, sooner than it returns to the gas. Otherwise, where no form stays the surface is taken to be clean, though a few molecules may still break there, and where only another form does, whose layer wasn't calculated, the precursor has no rate. A layer is full by our own cut-off on what a further molecule gains, and a missing molecule's site is as it was before the inhibitor came. Further bonds, cross-links and reactions of a molecule's leftover ligands are left out, and only a few sorts of loss were searched. A form that has given off a by-product is assumed not to return, though on a hydroxylated oxide it might, by taking a neighbouring OH's proton.", "the_inhibitor's_fate": {"TiN(100)": {"note": "These leave out its decomposition, which has no calculated rate.", "r²SCAN+rVV10": ["stays unless it decomposes", "stays unless it decomposes", "stays unless it decomposes"], "rev-vdW-DF2": ["stays unless it decomposes", "stays unless it decomposes", "stays unless it decomposes"], "optB88-vdW": ["stays unless it decomposes", "stays unless it decomposes", "stays unless it decomposes"]}, "Si₃N₄": {"r²SCAN+rVV10": ["reacts too slowly to stay", "reacts too slowly to stay", "reacts too slowly to stay"], "rev-vdW-DF2": ["reacts too slowly to stay", "reacts too slowly to stay", "reacts too slowly to stay"], "optB88-vdW": ["reacts too slowly to stay", "reacts too slowly to stay", "reacts too slowly to stay"], "HSE06-D3(BJ)": ["reacts too slowly to stay", "reacts too slowly to stay", "reacts too slowly to stay"], "ωB97M-V": ["reacts too slowly to stay", "reacts too slowly to stay", "reacts too slowly to stay"]}}, "log10_of_the_precursor's_uptake_on_TiN(100)_over_that_on_Si₃N₄": {"without the inhibitor": {"r²SCAN+rVV10": ["9.8 to 14.6", "7.6 to 13.8", "4.3 to 12.1"], "rev-vdW-DF2": ["6.8 to 14.6", "3.6 to 12.0", "0.9 to 9.7"], "optB88-vdW": ["6.6 to 12.8", "3.6 to 11.2", "0.9 to 9.0"], "spread": [3.2, 4.0, 3.4]}}, "at_250_C": {"the inhibitor": "By r²SCAN+rVV10, on TiN(100) the inhibitor stays unless it decomposes, and on Si₃N₄ it reacts too slowly to stay. On TiN(100) the layer's form lasts only if the H that it loses is carried off. On TiN(100) no rate is given for the layer's loss by heat. On Si₃N₄ the inhibitor would react in about 10^4.3 s, so a longer dose or a slightly lower barrier would leave some of it. On Si₃N₄ the inhibitor's own barrier is rough, as its top is no saddle.", "without the inhibitor": "By r²SCAN+rVV10, on TiN(100) the precursor is taken up by reacting (Ru(tmm)(CO)₃ → Ru(tmm)(CO)₂* + CO*), at about 10^3 s⁻¹, or at about 10^4 s⁻¹ if the product of another path (Ru(tmm)(CO)₃ → RuC₇H₆O₃*, with new covalent bonds), which can fall back, is used up at once. On Si₃N₄ the precursor is taken up by reacting (Ru(tmm)(CO)₃ → Ru(tmm)(CO)₂* + CO), at about 10^-10 s⁻¹, or at about 10^-5 s⁻¹ if the product of another path (N–H* + Ru(tmm)(CO)₃ → N–Ru(CO)₃(tmm·H)*), which can fall back, is used up at once. Its calculated uptake is at least tenfold faster on TiN(100) by all 3 methods."}}, "run_times": {"about": "Measured hours of all the calculations that this pair draws on, most of which other records share. A card is a GPU.", "programs": ["dft", "dft", "PET-MAD-S 1.6.0", "simple-dftd3 1.7"], "r²SCAN+rVV10": {"core_hours": 1668.23}, "rev-vdW-DF2": {"core_hours": 138.77}, "optB88-vdW": {"core_hours": 157.23}, "HSE06-D3(BJ)": {"core_hours": 2.9, "card_hours": 0.15}, "ωB97M-V": {"core_hours": 5.19, "card_hours": 0.27}, "searches, and other runs": {"core_hours": 650.57, "card_hours": 0.26}}}